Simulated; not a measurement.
{"formula": "In4AsP3", "space_group": "Amm2", "property": "orbital make-up of the electronic states", "method": {"name": "r²SCAN+rVV10, with Löwdin's projections of the states", "program": "our DFT code", "known_error": "In our tests on 61 crystals, our DFT code and VASP agreed within 0.05 eV on a centre and 1 point on a share nine times in ten, but another choice of orbitals often changes a share by 10 to 60% of itself, and typically moves a centre by 0.1 eV, or by 0.3 for an early metal's d and 0.7 for a metal's p."}, "notes": ["Our DFT code projects the states on free atoms' orbitals, made orthogonal by Löwdin's method, and our own script averages over energy, so counts and shares are approximate.", "A shell's centre is the mean energy of the middle 80% of its filled states, over all its element's atoms, and its marks are the means around their 10% and 90% points. Its count includes its share of the bonds, so a formally empty shell has one too.", "Energies are from the valence-band top, and states are counted down to −17 eV. A shell may have gaps between its marks, so its centre is a mean and needn't be a level. Weight in a distant band can pull a mark far out, and the centre too.", "The shares of the highest filled and the lowest empty state are means over any states that are degenerate with them. Those within 0.3 eV can differ, since a flatter band nearby can outweigh that state.", "The rest of the states lies in shells that aren't named, such as most elements' outer s, or in no orbital, as between the atoms.", "These states are calculated without spin–orbit coupling, which would split In 5p."], "caution": "Some of these results are doubtful; see the notes after them.", "values": {"filled_shells": {"In 5s": {"electrons_per_atom": 1.0, "centre_eV": -6.04, "lower_mark_eV": -10.9, "upper_mark_eV": -3.2}, "In 5p": {"electrons_per_atom": 1.7, "centre_eV": null, "lower_mark_eV": null, "upper_mark_eV": -1.2}, "As 4s": {"electrons_per_atom": 1.5, "centre_eV": -10.52, "lower_mark_eV": -12.5, "upper_mark_eV": -6.9}, "As 4p": {"electrons_per_atom": 3.8, "centre_eV": -2.41, "lower_mark_eV": -5.5, "upper_mark_eV": -0.7}, "P 3p": {"electrons_per_atom": 3.8, "centre_eV": -2.69, "lower_mark_eV": -5.6, "upper_mark_eV": -1.0}}, "shares_within_0.3_eV_of_the_valence_band_top_percent": {"P 3p": 55, "As 4p": 31, "In 5p": 11, "the rest": 3}, "shares_within_0.3_eV_of_the_conduction_band_bottom_percent": {"In 5s": 53, "P 3p": 7, "As 4s": 5, "In 5p": 3, "As 4p": 2, "the rest": 30}, "shares_of_the_highest_filled_state_percent": {"P 3p": 52, "As 4p": 38, "In 5p": 8, "the rest": 3}, "shares_of_the_lowest_empty_state_percent": {"In 5s": 59, "As 4s": 7, "the rest": 33}}, "structure": {"cell": {"a": 4.196, "b": 8.392, "c": 11.87}, "sites": [["In", "2a", 0, 0, 0], ["In", "2a", 0, 0, 0.4954], ["In", "4e", 0.5, 0.2456, 0.2437], ["As", "2b", 0.5, 0, 0.8704], ["P", "2b", 0.5, 0, 0.371], ["P", "4d", 0, 0.2493, 0.6208]], "relaxed_in": "r²SCAN+rVV10", "starting_structure": "a calculated one from the Materials Project"}, "ground_state": {"method": "r²SCAN+rVV10", "program": "our DFT code", "energy_above_hull_meV_per_atom": 4, "magnetic_order": "none"}, "notes_on_the_results": {"notes": ["Part of In 5p lies far down, among the s bands, which pull its lower mark down to −10.5 eV, and can pull its centre too, which comes out at −4.28 eV, so neither is given as a value.", "At the conduction-band bottom the band is so light that few k-points lie near it, so the shares within 0.3 eV of it may be off by 10 points.", "The remaining notes are on the crystal's structure and ground state.", "At its size, the gap in r²SCAN+rVV10 is typically 20 to 40% too narrow, by our tests, and can be under half the real one."]}, "run_times": {"this_property": ["Our DFT code, r²SCAN+rVV10 single point with density of states (8 atoms, 175 k-points, 832-point k-mesh for the density of states): 12 s on 16 vCPUs (AMD EPYC)."]}}